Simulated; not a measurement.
{"formula": "MgGeO3", "space_group": "Cmcm", "property": "Raman spectrum", "method": {"name": "harmonic modes at Γ, from force constants, Born charges and Raman tensors by perturbation theory in r²SCAN, with Placzek's formula for a powder's areas at 532 nm and 300 K, off resonance", "program": "The DFT code, with our own scripts for the modes, their symmetries and their areas", "known_error": "In our tests on 40 insulators, half of 110 measured Raman lines were met within 1.4%, and nine in ten within 7%; the line of largest area was the one that is measured strongest in 8 of 10 crystals (whose spectra we took from memory), and no efficiency was set against a measured one."}, "notes": ["Strongest means of largest area. Widths aren't calculated, and a narrow line may stand taller.", "Only a few kinds of bond are examined in naming a mode's motion, so it may also stretch others.", "The remaining notes are on the crystal's structure and ground state.", "The gap in r²SCAN is typically 20 to 30% too narrow, by our tests."], "caution": "The crystal's structure or ground state is in some doubt; see the notes after the results.", "values": {"lines_allowed_by_symmetry": 12, "strongest_line_cm-1": 668, "strongest_line_percent_of_area": 77, "strongest_line_efficiency_1e-9_per_cm_per_sr": 150, "total_efficiency_1e-9_per_cm_per_sr": 200, "lines": [{"frequency_cm-1": 181, "symmetry": "B1g", "area_percent_of_strongest": "<1", "kinetic_energy_and_motion": "Mg 83%, O 17%"}, {"frequency_cm-1": 246, "symmetry": "B3g", "area_percent_of_strongest": 3, "kinetic_energy_and_motion": "Mg 92%; stretches Mg–O"}, {"frequency_cm-1": 275, "symmetry": "Ag", "area_percent_of_strongest": 4, "kinetic_energy_and_motion": "Mg 69%, O 31%; stretches Mg–O"}, {"frequency_cm-1": 317, "symmetry": "B3g", "area_percent_of_strongest": 8, "kinetic_energy_and_motion": "O 99%; stretches Mg–O"}, {"frequency_cm-1": 383, "symmetry": "B2g", "area_percent_of_strongest": "<1", "kinetic_energy_and_motion": "O 100%; stretches Ge–O"}, {"frequency_cm-1": 406, "symmetry": "B1g", "area_percent_of_strongest": "<1", "kinetic_energy_and_motion": "O 96%; stretches Ge–O"}, {"frequency_cm-1": 409, "symmetry": "Ag", "area_percent_of_strongest": 7, "kinetic_energy_and_motion": "O 71%, Mg 29%"}, {"frequency_cm-1": 453, "symmetry": "B1g", "area_percent_of_strongest": "<1", "kinetic_energy_and_motion": "O 87%; stretches Mg–O"}, {"frequency_cm-1": 574, "symmetry": "Ag", "area_percent_of_strongest": 1, "kinetic_energy_and_motion": "O 99%; stretches Mg–O"}, {"frequency_cm-1": 609, "symmetry": "B3g", "area_percent_of_strongest": "<1", "kinetic_energy_and_motion": "O 96%; stretches Ge–O"}, {"frequency_cm-1": 668, "symmetry": "Ag", "area_percent_of_strongest": 100, "kinetic_energy_and_motion": "O 99%; stretches Ge–O and Mg–O"}, {"frequency_cm-1": 753, "symmetry": "B3g", "area_percent_of_strongest": 6, "kinetic_energy_and_motion": "O 96%; stretches Ge–O"}], "optical_modes_by_where_symmetry_allows_them": {"Raman": "4Ag + 3B1g + B2g + 4B3g", "infrared": "5B1u + 5B2u + 3B3u", "neither Raman nor infrared": "2Au"}, "mean_electronic_permittivity": 3.65}, "structure": {"cell": {"a": 2.809, "b": 9.342, "c": 6.931}, "sites": [["Mg", "4c", 0, 0.26, 0.25], ["Ge", "4a", 0, 0, 0], ["O", "4c", 0, 0.9169, 0.25], ["O", "8f", 0, 0.3691, 0.5599]], "relaxed_in": "r²SCAN", "starting_structure": "a calculated one from the Materials Project"}, "ground_state": {"method": "r²SCAN", "program": "dft", "energy_above_hull_meV_per_atom": 140, "magnetic_order": "none"}, "notes_on_the_results": {"notes": ["In the vibration at 668 cm⁻¹, with the largest move of an atom taken as 0.1 Å, the first-order changes of length include +0.02 to +0.07 Å for Ge–O (1.90 to 1.91 Å long) and −0.06 to −0.01 Å for Mg–O (2.03 to 2.38 Å long, and changing most at 2.27).", "For the three strongest lines, the sites with at least 15% of the kinetic energy are: O2 (92%) in the Ag line at 668 cm⁻¹; O2 (91%) in the B3g line at 317 cm⁻¹; O2 (50%), Mg (29%) and O1 (21%) in the Ag line at 409 cm⁻¹. An element's sites are numbered in the structure's order.", "A separate calculation of its harmonic spectrum, by frozen waves, found no imaginary mode at its own wavevectors.", "The remaining notes are on the crystal's structure and ground state.", "The crystal lies 140 meV per atom above another structure of this formula, a measured one (COD 9000963) in space group C2/c."]}, "run_times": {"this_property": ["r²SCAN DFPT Γ-point phonons, permittivity and Born charges with their ground state (10 atoms, 120 k-points, further k-points of its own for the field's response): 12 s on 16 vCPUs (AMD EPYC).", "r²SCAN DFPT Raman tensors and χ⁽²⁾ with their ground state (10 atoms, 108 k-points, 324-point k-mesh for the density and further k-points of its own for the field's response): 28 s on 16 vCPUs (AMD EPYC).", "Together these used 11 vCPU-minutes."]}}